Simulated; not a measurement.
{"property": "adsorption energy", "adsorbate": "WOCl4", "adsorbate_name": "tetrachlorooxotungsten", "adsorbate_formula": "Cl4OW", "surface": "bare Cu(111)", "series": ["Adsorption of compounds of W on bare Cu(111), changing the ligands", "Adsorption of WOCl4 on the close-packed faces of bare metals, changing the metal", "Adsorption of WOCl4 on the metals, nitrides and oxides that meet in selective deposition, changing the surface"], "definition": "The energy of the slab with one adsorbate, less those of the relaxed clean slab and the free adsorbate, so that a negative one means binding. It has no zero-point, thermal or spin–orbit term.", "method": "Plane-wave PAW DFT, with a dipole correction and Gaussian smearing of 0.2 eV, extrapolated to none. r²SCAN+rVV10 relaxed the slabs at a cutoff of 570 eV with a shifted 2×2 mesh, and their energies are single points with a shifted 4×4 mesh. rev-vdW-DF2 and vdW-DF2 each relaxed the lowest structure and its references again, with no search of its own (so a looser form may be lower in it) and with the slab scaled to its own lattice, at 510 eV (570 for vdW-DF2). The free adsorbate is in a box, at Γ with 0.01 eV of smearing. The DFT code's cutoffs are the middle of a smooth edge, and its single points have its search for lower electronic states. Its runs with the adsorbate are spin-polarised, with a free moment.", "slab": "The slab was cut from the bulk crystal, with 4 atomic layers. The lowest 2 are held at the bulk's places. Its cell has 64 Cu, and one adsorbate on one side, which is 1.14 per nm².", "search": "The learned potential PET-MAD with D3 and another learned potential proposed poses from 208 starts and 48 further moves. DFT took a few steps in 10 trials, and went on to relax 3. The search was for the whole molecule, and didn't look for its reactions, whose products may lie much lower. Starts were put in contact, so a barrier may lie between the gas and a structure here.", "known_errors": "Against 16 measured energies of NH₃ and small organic molecules on Cu, Ag, Au and Pt, r²SCAN+rVV10 failed our check. It missed them by 0.22 eV on average (31% of their mean), always binding too strongly, and changes between like cases by 0.22 eV (42%). The other methods' errors in the energies were 11% in rev-vdW-DF2, 34% in vdW-DF2 and 55% in RPBE (4 cases). None of those adsorbates had Cl or W. Against the RPA on its own structures, on Cu, Ru, Mo and TiN, r²SCAN+rVV10 bound molecules more strongly by 0.42 eV on average (44%, in 38 cases), and atoms and radicals by 0.45 eV (12%, in 17). rev-vdW-DF2 did so by 21% and 13%. In 70 random cases, two searches that were at least as thorough as this one differed by over 0.05 eV in five (by up to 1.2 eV, or about 50%), and in a sixth only one of them found a minimum with the molecule whole. So a lower structure is missed in a few per cent or more. In 25 cases, 1.3 to 2 times the area moved the energy by 0.02 eV on average (1%), and 0.19 at most. On ten metallic faces two more held layers moved CO's and O's energies by 0.06 eV on average (2%), and by 0.13 at most.", "doubts": ["Some of these results are doubtful; see the notes after them."], "adsorption_energy_eV": {"r²SCAN+rVV10": -2.31, "rev-vdW-DF2": -1.6, "vdW-DF2": null}, "why_null": {"vdW-DF2": "It didn't keep this form in that functional. It is split into Cl3OW (bonded to the surface's Cu) and Cl (bonded to the surface's Cu). Within the adsorbate 1 W–Cl bond opened."}, "agreement": "The 2 functionals agree on the sign. They span 0.71 eV, or 31% of r²SCAN+rVV10's value.", "in_r²SCAN+rVV10": {"geometry": {"about": "A bond here is a distance within 0.4 Å of the sum of two covalent radii, or 0.3 Å with H.", "binding": "Its W is bonded to 2 Cu of the surface; 2 of its Cl are each bonded to 2 Cu of the surface; 1 of its Cl is bonded to 1 Cu of the surface; its O is bonded to 1 Cu of the surface.", "bonds_to_the_surface": {"adsorbate W (which had bonds to 4 Cl and 1 O) to surface Cu": {"ang": [2.61, 2.96], "bond_index_ICOBI": [0.32, 0.12]}, "adsorbate Cl (which had bonds to 1 W) to surface Cu": {"ang": [2.37, 2.38, 2.4, 2.47, 2.62], "bond_index_ICOBI": [0.16, 0.13, 0.15, 0.12, 0.09]}, "adsorbate O (which had bonds to 1 W) to surface Cu": {"ang": [2.13], "bond_index_ICOBI": [0.11]}}, "height_of_its_lowest_Cl_over_the_outermost_Cu_ang": 2.05, "its_most_changed_bonds_free_and_adsorbed_ang": {"W–Cl": [[2.286, 2.777], [2.286, 2.455], [2.286, 2.377], [2.286, 2.301]], "W–O": [[1.672, 1.713]]}, "largest_move_in_the_slab_but_for_H_ang": {"Cu": 0.12}, "shortest_distance_to_its_periodic_images_ang": 5.64}, "parts_of_the_energy_eV": {"straining_the_slab": 0.13, "straining_the_adsorbate": 2.62, "between_its_periodic_images_without_the_slab": -0.02, "joining_the_two_in_those_shapes": -5.04}, "rVV10's_term_within_the_whole_eV": -0.74, "bader_charges_e": {"net_on_the_adsorbate's_atoms": -1.01, "at_its_closest_bonds_before_and_after": {"adsorbate W (which had bonds to 4 Cl and 1 O)": [2.61, 2.05], "adsorbate O (which had bonds to 1 W)": [-0.73, -0.89], "adsorbate Cl (which had bonds to 1 W)": [-0.47, -0.58], "surface Cu": [-0.03, -0.08]}}, "dipole_of_the_free_adsorbate_debye": 0.61, "work_function_clean_and_covered_eV": [4.93, 5.51], "d_band_centre_of_the_clean_site_from_the_fermi_level_eV": {"Cu": -2.6}, "moments_muB": {"free_adsorbate": 0.0, "clean_slab": 0.0, "slab_with_the_adsorbate": 0.94, "of_which_on_the_adsorbate_by_hirshfeld": 0.86}, "vibrations": {"about": "Harmonic and unscaled. The slab is fixed but for atoms bonded to the adsorbate (unless 6.5 or more times as heavy as their partner), so some modes are partly the slab's. The zero-point change is with all of it fixed. The adsorbed list has only modes with over 12% of their kinetic energy on the adsorbate, so it may lack the Cu–W stretching against the surface, in which mostly the slab's lighter atom moves. Modes against the surface are rough, and those under 100 cm⁻¹ aren't listed.", "free_per_cm": [1059, 404, 388, 385, 325, 263, 263, 227, 160, 157, 157], "adsorbed_per_cm": [930, 367, 296, 259, 249, 246, 231, 209, 197, 191, 185, 179, 174, 149, 145, 141, 128, 121, 120, 115, 110], "change_of_zero_point_energy_on_adsorption_eV": -0.01}, "other_relaxed_structures": [{"binding": "2 of its Cl are each bonded to 1 Cu of the surface; its W is bonded to 1 Cu of the surface; 2 of its Cl are each bonded to 2 Cu of the surface.", "closest_bonds": ["adsorbate Cl (which had bonds to 1 W) to surface Cu, 2.39 Å", "adsorbate Cl (which had bonds to 1 W) to surface Cu, 2.39 Å"], "spin": "Unlike the main structure, this one was calculated without spin, and wasn't tested for a magnetic state.", "energy_from_the_same_zero_eV": -1.98}], "structure": {"about": "In Å, from the slab's nearest atom, with z along the outward normal.", "cell_ang": [[10.07, 0.0, 0.0], [-5.035, 8.721, 0.0], [0.0, 0.0, 27.0]], "adsorbate": ["W -1.63 0.29 2.30", "O 0.02 -0.13 2.13", "Cl -2.24 0.27 4.51", "Cl -4.30 0.97 2.00", "Cl -2.45 -2.02 2.20", "Cl -1.32 2.65 2.41"], "nearest_atoms_of_the_slab": ["Cu 0.00 0.00 0.00", "Cu -5.10 -0.01 -0.01", "Cu -1.30 2.20 0.06", "Cu -3.86 2.21 -0.01", "Cu -1.32 -2.19 0.00", "Cu -2.53 0.03 -0.14", "Cu -3.83 -2.20 -0.02", "Cu -6.38 2.21 -0.09", "Cu 1.23 -2.19 -0.07", "Cu -2.58 4.39 -0.07", "Cu -0.05 4.38 -0.08", "Cu -2.58 -4.38 -0.09", "Cu 2.48 0.00 -0.09", "Cu 1.23 2.20 -0.09"]}}, "as_the_other_functionals_relaxed_it": {"rev-vdW-DF2": {"lattice_longer_by_percent": 1.3, "bond_from_its_W_to_Cu_ang": 2.59}}, "orbital_levels_from_the_vacuum_eV": {"about": "An empty level within 1.2 eV of the vacuum is left out.", "r²SCAN+rVV10": {"free_adsorbate": {"highest_filled": -7.93, "lowest_empty": -5.57}}}, "notes_on_the_results": {"doubts": ["It counts as whole, but has 1 W–Cl bond stretched by over 18%, and so has gone part of the way to a reaction."]}, "runs_below": "They are those on the slab with its adsorbate, and any that ran out of memory. The references' had like inputs, and are left out with their warnings. The first steps were stopped after six on purpose, which the DFT code can call a failure.", "run_times": ["relaxations with a learned potential, and not DFT (70 atoms): 26 s on one shared H100.", "search for poses with the learned potential PET-MAD-S 1.6.0 and D3 (70 atoms): 655 s on 16 vCPUs (Intel Xeon).", "r²SCAN+rVV10 first steps from several poses in the DFT code, 3 runs (70 atoms): 477 to 837 s each on 8 vCPUs (AMD EPYC).", "r²SCAN+rVV10 relaxation, 4 runs (70 atoms): 95 to 726 s each on 8 vCPUs (AMD EPYC, Intel Xeon).", "r²SCAN+rVV10 forces at displaced structures, for vibrations, in the DFT code, 2 runs (70 atoms): 5,635 to 6,664 s each on 8 vCPUs (AMD EPYC).", "r²SCAN+rVV10 single point, 2 runs (70 atoms): 542 to 804 s each on 32 vCPUs (AMD EPYC).", "r²SCAN+rVV10 single point (70 atoms): 405 s on 16 vCPUs (AMD EPYC).", "rev-vdW-DF2 relaxation (70 atoms): 359 s on 8 vCPUs (AMD EPYC).", "rev-vdW-DF2 single point (70 atoms): 849 s on 32 vCPUs (Intel Xeon).", "vdW-DF2 relaxation (70 atoms): 988 s on 8 vCPUs (AMD EPYC).", "vdW-DF2 single point (70 atoms): 307 s on 32 vCPUs (AMD EPYC)."]}